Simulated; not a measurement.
{"formula": "Rb2HgGeO4", "space_group": "I-4", "property": "band gap", "method": {"name": "HSE06, without phonons or spin–orbit coupling, but for the values that name the coupling", "program": "dft", "known_error": "In our tests on 31 oxides and halides of Zn, Cd, Ga, In, Ge, Sn or Sb, HSE06's gap was nearly always narrower than the measured one, by 0.55 eV on average."}, "notes": ["HSE06's band edges were sought on its k-mesh, at points where the ground state's bands lie at or near their edges, and where its own levels pointed to a narrower gap. So a place that symmetry doesn't fix is usually taken from those bands, and is only rough.", "The change that spin–orbit coupling makes to the gap is from HSE06 made self-consistent with it.", "Coordinates of k are in the reciprocal axes of the conventional cell."], "structure": {"cell": {"a": 6.197, "c": 7.517}, "sites": [["Rb", "2a", 0, 0, 0], ["Rb", "2c", 0, 0.5, 0.25], ["Hg", "2b", 0, 0, 0.5], ["Ge", "2d", 0, 0.5, 0.75], ["O", "8g", 0.1348, 0.3006, 0.6236]], "relaxed_in": "r²SCAN", "starting_structure": "a calculated one from the Alexandria database"}, "values": {"band_gap_eV": 3.0, "gap_type": "indirect, but nearly direct", "valence_top_at": "near k = (0.77, 0.22, 0)", "conduction_bottom_at": "Γ", "least_direct_gap_eV": 3.01, "least_direct_gap_at": "Γ", "band_gap_with_spin_orbit_eV": 2.96, "least_direct_gap_with_spin_orbit_eV": 2.98}, "ground_state": {"method": "r²SCAN", "program": "dft", "energy_above_hull_meV_per_atom": 24, "band_gap_eV": 1.99, "band_gap_with_spin_orbit_eV": 1.95, "magnetic_order": "none"}, "run_times": {"this_property": ["HSE06 single point with band energies, 2 runs (8 atoms): 7 s (3×3×3 k-mesh, bands at 1 k-point) and 14 s (4×4×4 k-mesh, bands at 2 k-points) on 16 vCPUs.", "HSE06+SOC single point with band energies (8 atoms, 3×3×3 k-mesh, bands at 1 k-point): 23 s on 16 vCPUs (AMD EPYC).", "Together these used 12 vCPU-minutes."]}}